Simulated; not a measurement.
{"formula": "Ni2Zn5", "space_group": "P4/mbm", "property": "electric field gradients and quadrupole couplings", "method": {"name": "r²SCAN", "program": "our DFT code", "known_error": "In our tests on 74 crystals, 83 quadrupole couplings of various elements lay typically 10% from the measured ones, and within 25% four times in five, though small ones can be far off."}, "notes": ["The gradients are for atoms at rest. Vzz is the tensor's principal value of largest size. A coupling is the size of eQVzz/h, for the isotope's tabulated quadrupole moment Q (Stone, IAEA, INDC(NDS)-0833, 2021). A site's number counts its element's sites in the structure's order.", "The gradient at Ni is less sure than the known error says. In our repeats of gradients over 0.3 × 10²¹ V/m² that passed our other checks, our DFT code's and VASP's sizes differed by over a quarter at 17 of 48 sites of Ni and 12 of 44 of Ir, against 4% of all others."], "caution": "Some of these results are doubtful; see the notes after them.", "structure": {"cell": {"a": 8.483, "c": 2.551}, "sites": [["Ni", "4g", 0.1807, 0.6807, 0], ["Zn", "2c", 0, 0.5, 0.5], ["Zn", "8j", 0.0617, 0.2071, 0.5]], "relaxed_in": "r²SCAN", "starting_structure": "a calculated one from the Alexandria database"}, "values": {"sites": {"Ni": {"Vzz_1e21_V_per_m2": -1.49, "asymmetry": 0.58, "isotope": "61Ni", "quadrupole_coupling_size_MHz": 5.85, "highest_NQR_line_MHz": 3.09}, "Zn1": {"Vzz_1e21_V_per_m2": -8.08, "asymmetry": 0.81, "Vzz_axis": "at right angles to c", "isotope": "67Zn", "quadrupole_coupling_size_MHz": 23.8, "highest_NQR_line_MHz": 6.51}, "Zn2": {"Vzz_1e21_V_per_m2": -7.06, "asymmetry": 0.8, "Vzz_axis": "at right angles to c", "isotope": "67Zn", "quadrupole_coupling_size_MHz": 20.8, "highest_NQR_line_MHz": 5.7}}}, "ground_state": {"method": "r²SCAN", "program": "our DFT code", "energy_above_hull_meV_per_atom": 43, "magnetic_order": "none"}, "notes_on_the_results": {"notes": ["At Ni, a coarser mesh of k-points may change the gradient by up to a quarter, or by 0.04 × 10²¹ V/m² where it is small.", "Where the asymmetry is near 1, Vzz's sign and axis say little."]}, "run_times": {"this_property": ["Our DFT code, r²SCAN single point with electric field gradients (14 atoms, 1,008 k-points): 16 s on 16 vCPUs (AMD EPYC).", "Our DFT code, r²SCAN single point with electric field gradients (14 atoms, 500 k-points): 27 s on 4 vCPUs (AMD EPYC).", "Together these used 6.1 vCPU-minutes."]}}